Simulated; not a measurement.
{"title": "A matched pair for the selective deposition of HfO₂: HfCl₄, with aniline as the inhibitor, on CoSi₂(111) and on SiO₂", "precursor": "HfCl₄ [hafnium tetrachloride]", "inhibitor": "aniline", "series": ["Selective deposition: HfCl₄ [hafnium tetrachloride], after aniline, on two surfaces. The first is each member in turn, and the second is amorphous SiO₂ with 4.1 OH per nm²"], "method": "Plane-wave PAW DFT, on periodic slabs. Learned potentials quenched any glass and proposed the poses and paths, and r²SCAN+rVV10 refined the lowest, so it gives the structures, bond lengths and charges. The other functionals' energies are single points on those structures, with hybrids only where the slab has a gap. A lower pose or path may exist, and only a few sorts of first reaction were searched. On a layer those were up to three sorts at what is left of the surface, and one attack on the inhibitor.", "known_errors": "Such calculations failed our test of whether they predict a measured selectivity. A kinetic rule, which we fixed beforehand, turned their energies into a call of growth on one surface, on the other, or with no selectivity. It was right for 22 of 50 published cases (44%), where always saying “no selectivity” is right for 25. Of the 25 selective cases it got 6 and had 3 backwards, and it called 9 of the other 25 selective. Where all the functionals agreed it was right for 19 of 38. On 24 further cases it got 11, as does that same guess. This tests the slabs, the energies and that rule together, and says nothing of any one energy's accuracy. The simpler comparisons of rates that are given here weren't tested themselves, and neither they nor the methods' agreement should be read as a forecast of whether or where a film grows. Each surface is one small, ideal patch, which is taken to stay as it is. A rate is that of the most reactive site that was found, however scarce, so a face with few such sites can seem as reactive as one with many. Steps, grain boundaries, dirt, later reactions, the precursor's decomposition in the gas and the growth of nuclei are left out, so a ratio of first steps' rates isn't a film's selectivity. This method's transition states missed our check against measurements: r²SCAN+rVV10 put 18 of 19, mostly of small molecules on silicon and metals, lower against the gas than experiments do, and was off by 0.38 eV on average (76% of their mean size, or 3.7 decades in a rate at 250 °C), and rev-vdW-DF2 by 0.30 eV (59%). A second check judged r²SCAN+rVV10's mean errors by pass marks that we fixed beforehand. Its measurements are mostly of small molecules, and its desorptions mostly of weakly bound ones, near 200 K. The 55 free-energy barriers to desorption from metals were 22% off, mostly too high, which passes, but is no better than guessing one value for all (rev-vdW-DF2 was 30% off, mostly too low, and misses). Without Au and Ag r²SCAN+rVV10's error is 32%, which would miss. The 31 on bare oxides and graphite were 18% off, which passes (rev-vdW-DF2 was 29% off, and misses). The 20 prefactors of desorption were 1.5 decades off, mostly too high, which only just passes, but is no better than guessing one value for all. The 16 free-energy barriers to a first reaction on metals were 26% off, mostly too low, which misses (rev-vdW-DF2 was 26% off, mostly too low, and misses). The 14 free-energy barriers to a layer's decomposition on metals were 51% off, mostly too high, which misses, and is no better than guessing one value for all (rev-vdW-DF2 was 50% off, and misses). The worst was four times too high, in a perfect layer that left its fragments no free site, and 3 more layers gave no value. The 10 chances that a precursor reacts at a collision were 4.2 decades off, too high in 8, which misses, and is no better than guessing one value for all (rev-vdW-DF2 was 4.0 decades off, too high in 8, and misses). About half of those references are our estimates from the dose that saturates a face, whereas the calculation is for its best site. The 12 chances that H₂ or CH₄ reacts at a collision with a metal were 1.6 decades off, too high in 12, which passes (rev-vdW-DF2 was 1.0 decades off, too high in 10, and passes). The 43 full layers' densities were 27% off, which misses. On metals the outcome was right for 42 of 43 molecules that react on heating, and 18 of 27 that leave whole, which misses. Another 5 of its slowest cases hadn't ended. No rate was checked for a precursor of Mo, Ru or Hf, on a native oxide, or for any precursor on a layer. The SiO₂ slab isn't in its lowest form. The values here count from the slab as it was prepared, unless they say otherwise.", "definitions": "Energies are electronic ones, in eV, with no zero-point term. A binding energy, a top and a reaction energy count from the surface and the molecule apart, and are negative where they lie lower. A reaction's top is its highest saddle, or what stands in for one, and its products may lie higher still. Its barrier is that top above the whole molecule's bound state, as it's given. No barrier was searched between that state and the gas or a path's start, so the desorption barrier is taken as the binding's size. A reaction's values are those of the site where its path was followed, and its product may lie lower at another. A table of the fastest reaction's rates takes each method's own fastest at each temperature. But on a layer each reaction's way in from the gas was followed too, and gives the top where it's the harder step. A star marks what is bound to the surface, and ·H a molecule or ligand that has taken up a hydrogen.", "rates": {"about": "Rates are by transition-state theory, from each named method's energies on r²SCAN+rVV10's structures, with a value for each temperature. The spread is the range of the methods' logarithms. rev-vdW-DF2 and optB88-vdW are close kin, so their agreement shows little. Gases are ideal, with their translation, rigid rotation, symmetry number and spin. Calculated vibrations are r²SCAN+rVV10's harmonic ones, of the whole molecule and of the surface's light atoms that it engages. A small imaginary one counts as real, and any under 50 cm⁻¹ is raised to that. Vibrations from the clean face are r²SCAN+rVV10's harmonic ones for the same sort of state without the inhibitor, so they leave out any entropy that crowding takes. Estimated vibrations come from a rule of ours, which turns a gas's rigid motions into soft vibrations and is fitted to calculated ones, so their prefactors are only typical ones. On 919 calculated states, most of them outside that fit, it misses the free energy's thermal part by 12% on average (about 13-fold in a rate at 280 °C), and by far more with bulky ligands, so it's shifted to match a like calculated state where there is one. Every site is taken to cover 0.2 nm², to match the calculated one, to ignore its neighbours and to trap each molecule that strikes it while it's empty. Desorption follows from that by detailed balance. “At once” marks a constant over kT/h, about 10¹³ s⁻¹, where this theory fails and no spread is given. A reaction's rate is how fast an unreacted site is converted for good, if that were its only reaction. A product can fall back until its by-product leaves, or until a further step uses it up, which is assumed to take a second. Only the time that a site spends unreacted is counted, so a rate can exceed that step's. An H atom that splits off an arriving molecule on a metal is assumed not to return. The rate includes the wait for a molecule, so it can't exceed the collisions, and methods that all reach that limit may still differ on the barrier. Tunnelling, other conformers and a weakly bound molecule's free gliding are left out, so the spread isn't the whole error. These are single steps on an ideal face, and not rates of growth.", "celsius": [150, 250, 350], "pressures_Pa": {"precursor": 10, "inhibitor": 100}}, "surfaces": {"CoSi₂(111)": {"is": "bare CoSi₂(111), ending in a Si–Co–Si trilayer", "work_function_eV": {"r²SCAN+rVV10": 5.33}}, "SiO₂": {"is": "amorphous SiO₂ with 4.1 OH per nm²", "note": "This is one patch of 1.5 nm² of one glass, whose sites differ from each other and from other patches'. It has strained small rings, and hollows about 5 Å deep.", "slab's_band_edges_from_the_vacuum_eV": {"r²SCAN+rVV10": {"highest_filled": -8.15, "lowest_empty": -1.93}, "HSE06-D3(BJ)": {"highest_filled": -9.09, "lowest_empty": -1.75}}}}, "precursor_on_the_clean_surfaces": {"CoSi₂(111)": {"cell": "1.10 nm², 81 atoms before the gas, 3×3 k-points and 510 eV", "whole_molecule": {"held_by": "2 bonds between its Cl and the face's Si and 1 bond between its Hf and the face's Si", "shortest_distances_Å": {"its Cl to the face's Si": 2.32, "its Hf to the face's Si": 3.31}, "its_most_stretched_bond": "Hf–Cl, by 10%", "bader_charge_of_the_bound_molecule_e": -0.36, "binding_energy_eV": {"r²SCAN+rVV10": -1.15, "rev-vdW-DF2": -0.79, "optB88-vdW": -0.77, "spread": "0.38 eV (33%)"}, "vibrations": "calculated", "desorption": {"log10_prefactor_per_second_at_250_C": 17.0, "log10_rate_constant_per_second": {"r²SCAN+rVV10": [4.6, 7.0, 8.6], "rev-vdW-DF2": [8.9, 10.5, 11.5], "optB88-vdW": [9.2, 10.7, 11.7], "spread": [4.6, 3.7, 3.1]}}}, "fastest_reaction_by_r²SCAN+rVV10_at_250_C": {"equation": "HfCl₄ → HfCl₃* + Cl*", "doubts": ["Some of these results are doubtful; see the notes after them."], "sort": "scission of its Hf–Cl bond", "lengths_at_its_top_Å": {"Hf–Cl, parting": 2.8}, "bader_charge_of_the_gas's_atoms_at_its_end_e": -0.28, "reaction_energy_eV": {"r²SCAN+rVV10": -1.26, "rev-vdW-DF2": -0.97, "optB88-vdW": -0.97, "spread": "0.29 eV (23%)"}, "vibrations": "calculated and estimated", "log10_prefactor_per_second_at_250_C": 13.1, "notes_on_the_results": {"doubts": ["By r²SCAN+rVV10 at 250 °C its product mostly falls back, so its rate rests on the assumed further step, and would be higher if that is quicker, as when its parts move apart on the metal or one of them desorbs.", "Its top has no imaginary vibration among the atoms that were moved, so it's very flat, or needs more of the face to move.", "One of its bonds parts where no saddle was located, so its saddle is that of another stage."]}}}, "SiO₂": {"whole_molecule": {"held_by": "2 bonds between its Hf and the face's O and 2 hydrogen bonds between its Cl and the face's H", "shortest_distances_Å": {"its Hf to the face's O": 2.32, "its Cl to the face's H": 2.36}, "its_most_stretched_bond": "Hf–Cl, by 6%", "bader_charge_of_the_bound_molecule_e": -0.04, "binding_energy_eV": {"r²SCAN+rVV10": -1.32, "rev-vdW-DF2": -1.03, "optB88-vdW": -1.28, "HSE06-D3(BJ)": -1.36, "ωB97M-V": -1.44, "spread": "0.41 eV (31%)"}, "vibrations": "calculated", "desorption": {"log10_prefactor_per_second_at_250_C": 17.4, "log10_rate_constant_per_second": {"r²SCAN+rVV10": [3.0, 5.7, 7.6], "rev-vdW-DF2": [6.4, 8.5, 9.9], "optB88-vdW": [3.5, 6.2, 8.0], "HSE06-D3(BJ)": [2.5, 5.4, 7.3], "ωB97M-V": [1.6, 4.6, 6.7], "spread": [4.8, 3.9, 3.2]}}}, "fastest_reaction_by_r²SCAN+rVV10_at_250_C": {"equation": "O–H* + HfCl₄ → O–HfCl₃* + HCl", "sort": "exchange of its Cl with the face's O–H", "lengths_at_its_top_Å": {"O–H, parting": 1.39, "H–Cl, forming": 1.43, "Hf–O, forming": 2.1}, "reaction_energy_with_the_by_product_in_the_gas_eV": {"r²SCAN+rVV10": -0.56, "rev-vdW-DF2": -0.43, "optB88-vdW": -0.59, "HSE06-D3(BJ)": -0.66, "ωB97M-V": -0.67, "spread": "0.24 eV (43%)"}, "desorption_barrier_of_the_by_product_eV": {"r²SCAN+rVV10": 0.5, "rev-vdW-DF2": 0.4, "optB88-vdW": 0.49, "HSE06-D3(BJ)": 0.43, "ωB97M-V": 0.49, "spread": "0.10 eV (20%)"}, "vibrations": "calculated", "log10_prefactor_per_second_at_250_C": 12.5}}}, "inhibitor_on_the_clean_surfaces": {"CoSi₂(111)": {"cell": "1.10 nm², 81 atoms before the gas, 3×3 k-points and 510 eV", "whole_molecule": {"held_by": "1 bond between its N and the face's Si", "shortest_distances_Å": {"its N to the face's Si": 1.99}, "its_most_stretched_bond": "N–C, by 5%", "bader_charge_of_the_bound_molecule_e": 0.0, "binding_energy_eV": {"r²SCAN+rVV10": -1.3, "rev-vdW-DF2": -1.04, "optB88-vdW": -1.08, "spread": "0.26 eV (20%)"}, "vibrations": "calculated", "desorption": {"log10_prefactor_per_second_at_250_C": 17.8, "log10_rate_constant_per_second": {"r²SCAN+rVV10": [3.9, 6.5, 8.3], "rev-vdW-DF2": [7.0, 9.1, 10.5], "optB88-vdW": [6.5, 8.7, 10.2], "spread": [3.1, 2.6, 2.2]}}}, "fastest_reaction_by_r²SCAN+rVV10_at_250_C": {"equation": "aniline → C₆H₆N* + H*, by C–H scission", "doubts": ["Some of these results are doubtful; see the notes after them."], "sort": "scission of one of its C–H bonds", "lengths_at_its_top_Å": {"C–H, parting": 1.54}, "bader_charge_of_the_gas's_atoms_at_its_end_e": -1.18, "reaction_energy_eV": {"r²SCAN+rVV10": -0.99, "rev-vdW-DF2": -0.67, "optB88-vdW": -0.65, "spread": "0.34 eV (34%)"}, "vibrations": "calculated", "log10_prefactor_per_second_at_250_C": 12.2, "notes_on_the_results": {"doubts": ["By r²SCAN+rVV10 at 250 °C its H could return within a second, so its rate holds only if that H is carried off.", "Its reaction energy is that of a lower form of the product, to which no way was calculated."]}}, "other_reactions": [{"equation": "aniline → NHPh* + H*, by N–H scission", "doubts": ["Some of these results are doubtful; see the notes after them."], "r²SCAN+rVV10": {"reaction_energy_eV": -1.79}, "notes_on_the_results": {"doubts": ["Its reaction energy is that of a lower form of the product, to which no way was calculated."]}}]}, "SiO₂": {"whole_molecule": {"held_by": "1 hydrogen bond between its N and the face's H", "shortest_distances_Å": {"its N to the face's H": 1.73}, "bader_charge_of_the_bound_molecule_e": 0.11, "binding_energy_eV": {"r²SCAN+rVV10": -1.13, "rev-vdW-DF2": -1.03, "optB88-vdW": -1.3, "HSE06-D3(BJ)": -1.16, "ωB97M-V": -1.17, "spread": "0.27 eV (24%)"}, "vibrations": "calculated", "desorption": {"log10_prefactor_per_second_at_250_C": 17.4, "log10_rate_constant_per_second": {"r²SCAN+rVV10": [5.1, 7.5, 9.0], "rev-vdW-DF2": [6.3, 8.5, 9.9], "optB88-vdW": [3.1, 5.8, 7.7], "HSE06-D3(BJ)": [4.7, 7.2, 8.8], "ωB97M-V": [4.7, 7.1, 8.7], "spread": [3.2, 2.7, 2.2]}}}, "fastest_reaction_by_r²SCAN+rVV10_at_250_C": {"equation": "OH* + aniline → NHPh* + H₂O", "doubts": ["Some of these results are doubtful; see the notes after them."], "sort": "condensation of its N–H with the face's O–H group", "lengths_at_its_top_Å": {"N–H, parting": 1.34, "O–H, parting": 1.34, "Si–N, forming": 1.85, "H–O, forming": 1.18}, "desorption_barrier_of_the_by_product_eV": {"r²SCAN+rVV10": 0.5, "rev-vdW-DF2": 0.38, "optB88-vdW": 0.46, "HSE06-D3(BJ)": 0.39, "ωB97M-V": 0.47, "spread": "0.12 eV (24%)"}, "vibrations": "calculated", "log10_prefactor_per_second_at_250_C": 11.8, "notes_on_the_results": {"doubts": ["An approximate top stands in for its transition state, so its rate is rough.", "Its top is a saddle that a separate search of ours found, and wasn't converged again here."]}}, "other_reactions": [{"equation": "aniline → NHPh* + H*, by N–H scission, opening one of the face's Si–O bonds", "r²SCAN+rVV10": {"reaction_energy_eV": -0.46}, "notes_on_the_results": {"doubts": ["At 250 °C its product mostly falls back."]}}]}}, "inhibitor_layers": {"CoSi₂(111)": {"form": "a layer of C₆H₆N and H from aniline, held by N–Si bonds (aniline → C₆H₆N* + H*)", "molecules_in_the_cell": 4, "molecules_per_nm2": 3.6, "height_Å": 5.8, "bonds_to_the_face": {"N–Co": {"for_each_molecule": 0.8, "mean_Å": 2.12}, "N–Si": {"for_each_molecule": 1.0, "mean_Å": 1.79}}, "share_of_the_face_hidden_from_above": 0.94, "widest_opening_from_above_Å": 1.3, "widest_opening_with_one_missing_Å": 2.7, "energy_of_adding_the_first_eV": {"r²SCAN+rVV10": -1.84, "rev-vdW-DF2": -1.45, "optB88-vdW": -1.46, "spread": "0.39 eV (21%)"}}, "SiO₂": {"form": "a layer of C₆H₆N from aniline, held by N–Si bonds, in place of some of the face's OH (aniline + OH* → C₆H₆N* + H₂O)", "molecules_in_the_cell": 5, "molecules_per_nm2": 3.4, "height_Å": 3.9, "bonds_to_the_face": {"N–Si": {"mean_Å": 1.7}}, "hydrogen_bonds": {"the face's O–H to its N": {"for_each_molecule": 0.2, "mean_Å": 1.78}, "its N–H to the face's O": {"for_each_molecule": 0.2, "mean_Å": 2.17}}, "share_of_the_face_hidden_from_above": 0.81, "widest_opening_from_above_Å": 3.2, "widest_opening_with_one_missing_Å": 4.3, "energy_of_adding_the_first_eV": {"r²SCAN+rVV10": 0.11, "rev-vdW-DF2": 0.12, "optB88-vdW": -0.07, "HSE06-D3(BJ)": -0.05, "ωB97M-V": 0.0, "spread": "0.19 eV (173%)"}, "notes_on_the_results": {"doubts": ["By r²SCAN+rVV10 this form wouldn't be taken up in 100 s at 100 Pa and then stay for a second, between 100 and 300 °C, so the layer may not form.", "At 200 °C, with the inhibitor at 100 Pa and what it gives off at 0.1 Pa, this layer's free energy is about 0.4 eV a cell above that of a layer of 1 molecule, by r²SCAN+rVV10 and a lone molecule's thermal terms. So it would fill only with more of the inhibitor, or less of that gas."]}}}, "precursor_on_a_full_layer": {"CoSi₂(111)": {"cell": "1.10 nm², with 137 atoms in the slab and its layer, 3×3 k-points and a cutoff of 510 eV", "whole_molecule": {"held_by": "bonding of its Hf to an inhibitor's C and hydrogen bonding of its Cl to an inhibitor's H", "shortest_distances_Å": {"its Cl to an inhibitor's H": 2.59, "its Hf to an inhibitor's C": 2.68}, "height_of_its_Hf_above_the_undisturbed_layer's_highest_heavy_atom_Å": 0.8, "bader_charge_of_the_bound_molecule_e": -0.1, "binding_energy_eV": {"r²SCAN+rVV10": -0.7, "rev-vdW-DF2": -0.51, "optB88-vdW": -0.74, "spread": "0.23 eV (33%)"}, "vibrations": "estimated", "desorption": {"log10_prefactor_per_second_at_250_C": 16.9, "log10_rate_constant_per_second": {"r²SCAN+rVV10": [9.9, 11.3, 12.2], "rev-vdW-DF2": [12.2, "at once", "at once"], "optB88-vdW": [9.5, 11.0, 11.9], "spread": [2.7, null, null]}}}}, "SiO₂": "It wasn't calculated, since this layer isn't shown to stay at any of these temperatures, by any of the methods."}, "precursor_on_a_layer_with_one_molecule_missing": {"CoSi₂(111)": {"cell": "1.10 nm², with 123 atoms in the slab and its layer, 3×3 k-points and a cutoff of 510 eV", "not_searched": ["No further reaction was searched, since in the learned potential the precursor reacts freely with the face itself."], "whole_molecule": {"held_by": "bonding of its Hf to an inhibitor's N, bonding of its Cl to the face's Si, bonding of its Hf to the face's Si and hydrogen bonding of its Cl to an inhibitor's H", "shortest_distances_Å": {"its Hf to the face's Si": 3.22, "its Cl to the face's Si": 2.3, "its Hf to an inhibitor's N": 2.34}, "height_of_its_Hf_above_the_undisturbed_layer's_highest_heavy_atom_Å": -2.3, "bader_charge_of_the_bound_molecule_e": -0.32, "binding_energy_eV": {"r²SCAN+rVV10": -1.32, "rev-vdW-DF2": -1.03, "optB88-vdW": -1.19, "spread": "0.29 eV (22%)"}, "vibrations": "estimated", "desorption": {"log10_prefactor_per_second_at_250_C": 16.9, "log10_rate_constant_per_second": {"r²SCAN+rVV10": [2.6, 5.4, 7.2], "rev-vdW-DF2": [6.0, 8.1, 9.5], "optB88-vdW": [4.1, 6.6, 8.2], "spread": [3.4, 2.7, 2.3]}}}, "fastest_reaction_by_r²SCAN+rVV10_at_250_C": {"equation": "HfCl₄ → HfCl₃* + Cl*", "doubts": ["Some of these results are doubtful; see the notes after them."], "sort": "scission of its Hf–Cl bond", "lengths_at_its_top_Å": {"Hf–Cl, parting": 2.69}, "reaction_energy_eV": {"r²SCAN+rVV10": -1.41, "rev-vdW-DF2": -1.07, "optB88-vdW": -1.22, "spread": "0.34 eV (24%)"}, "vibrations": "from the clean face and estimated", "log10_prefactor_per_second_at_250_C": 13.1, "notes_on_the_results": {"doubts": ["By r²SCAN+rVV10 at 250 °C its product mostly falls back, so its rate rests on the assumed further step, and would be higher if that is quicker, as when its parts move apart on the metal or one of them desorbs.", "Its saddle wasn't followed down to the reactants and the products."]}}}, "SiO₂": "It wasn't calculated, since this layer isn't shown to stay at any of these temperatures, by any of the methods."}, "comparison": {"about": "These are calculated steps on ideal slabs, and no forecast of whether or where a film grows, even where the methods agree. A rule that we built on such steps called 22 of 50 published cases of selective deposition rightly (44%), where always saying “no selectivity” gets 25. What follows comes from the same states as the rates above. The precursor's uptake is how often an empty site gains it for at least a second. Where the bound molecule stays that long, every collision is assumed to count, less any that a calculated saddle before that state turns back. Otherwise it's the collisions times the chance of its likeliest reaction that leaves its central atom there. It has a range where a product can fall back or carry that atom off, or where the whole molecule, if it ignored its neighbours, would fill most sites but leaves within a second, as the further step that uses that state up takes a second or no time. Where r²SCAN+rVV10 has a by-product leave within that second, its calculated exit is the further step, and gives no range. By our own criterion the inhibitor stays where a lone molecule takes the layer's form within 100 s at 100 Pa, and then can't return to the gas within a second. A form that loses an H to a metal, or an acidic one to a bare metallic nitride's N or a metal's adsorbed O (whose hop to the metal is assumed), stays instead unless it's over 0.2 eV uphill in free energy, with that H adsorbed or gone as H₂ at 0.1 Pa, and always where we lack the H's energy. The layer is then taken to be complete, unless heat removes one of its molecules, or takes one over the top of a scission on a metal (other than a β hydrogen's), within a second, which may only thin it, and the precursor then has no rate. Nor has it where a form that wouldn't last crosses such a top, or loses one of two fragments other than H, sooner than it returns to the gas. Otherwise, where no form stays the surface is taken to be clean, though a few molecules may still break there, and where only another form does, whose layer wasn't calculated, the precursor has no rate. A layer is full by our own cut-off on what a further molecule gains, and a missing molecule's site is as it was before the inhibitor came. Further bonds, cross-links and reactions of a molecule's leftover ligands are left out, and only a few sorts of loss were searched. A form that has given off a by-product is assumed not to return, though on a hydroxylated oxide it might, by taking a neighbouring OH's proton.", "the_inhibitor's_fate": {"CoSi₂(111)": {"note": "These leave out its decomposition, which has no calculated rate.", "r²SCAN+rVV10": ["stays unless it decomposes", "stays unless it decomposes", "stays but may not fill its layer"], "rev-vdW-DF2": ["stays unless it decomposes", "stays but may not fill its layer", "stays but may not fill its layer"], "optB88-vdW": ["stays unless it decomposes", "stays unless it decomposes", "stays but may not fill its layer"]}, "SiO₂": {"r²SCAN+rVV10": ["reacts too slowly to stay", "reacts too slowly to stay", "reacts too slowly to stay"], "rev-vdW-DF2": ["reacts too slowly to stay", "reacts too slowly to stay", "reacts too slowly to stay"], "optB88-vdW": ["reacts too slowly to stay", "reacts too slowly to stay", "reacts too slowly to stay"], "HSE06-D3(BJ)": ["reacts too slowly to stay", "reacts too slowly to stay", "reacts too slowly to stay"], "ωB97M-V": ["reacts too slowly to stay", "reacts too slowly to stay", "reacts too slowly to stay"]}}, "log10_of_the_precursor's_uptake_on_CoSi₂(111)_over_that_on_SiO₂": {"without the inhibitor": {"r²SCAN+rVV10": ["-3.3 to 0.0", "-5.9 to 0.0", "-7.6 to 0.0"], "rev-vdW-DF2": ["-6.7 to 0.1", "-8.3 to 0.4", "-9.0 to 1.0"], "optB88-vdW": ["-6.7 to 0.0", "-8.7 to 0.0", "-9.9 to 0.0"], "spread": [3.4, 2.8, 2.3]}}, "at_250_C": {"the inhibitor": "By r²SCAN+rVV10, on CoSi₂(111) the inhibitor stays unless it decomposes, and on SiO₂ it reacts too slowly to stay. On CoSi₂(111) the layer's form lasts only if the H that it loses is carried off. On CoSi₂(111) no rate is given for the layer's loss by heat or H₂O. On SiO₂ the inhibitor would react in about 10^4.9 s, so a longer dose or a slightly lower barrier would leave some of it. On SiO₂ the inhibitor's own barrier is rough, as its top is no saddle.", "without the inhibitor": "By r²SCAN+rVV10, on CoSi₂(111) the precursor is taken up by reacting (HfCl₄ → HfCl₃* + Cl*), at about 10^-2 s⁻¹, or at about 10^4 s⁻¹ if that product, which can fall back, is used up at once. On CoSi₂(111) part of that reaction's way has no calculated top, so the rate may be too high. On SiO₂ the precursor is taken up by reacting (O–H* + HfCl₄ → O–HfCl₃* + HCl), at about 10^4 s⁻¹. Its calculated uptake is left undecided between the two by all 3 methods."}}}